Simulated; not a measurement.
{"formula": "RhTeS2", "space_group": "R-3m", "property": "Bader charges", "method": {"name": "r²SCAN, with Bader's analysis of the density", "program": "our DFT code", "known_error": "In our tests on over 100 crystals, our DFT code's and VASP's mean charges of an element differed by 0.01 e in the median, and by about 0.3 e at most, in perchlorates, where our DFT code's match a calculation with all the electrons."}, "notes": ["A Bader charge is not an oxidation state: in a salt it's usually smaller, and in an alloy it also counts how the atoms share the space.", "Our own script averages the atoms' charges, and gives any maximum of the density on a bond between two like atoms of a non-metal or metalloid to those atoms.", "Electrons between the atoms, as in an electride, count as an atom's unless the density has a maximum there.", "The values leave out spin–orbit coupling."], "structure": {"cell": {"a": 3.571, "c": 23.022}, "sites": [["Rh", "3a", 0, 0, 0], ["Te", "3b", 0, 0, 0.5], ["S", "6c", 0, 0, 0.3847]], "relaxed_in": "r²SCAN", "starting_structure": "a calculated one from the Alexandria database"}, "values": {"mean_charges_e": {"Rh": 0.62, "Te": 0.35, "S": -0.49}, "mean_basin_volumes_Å3": {"Rh": 14.2, "Te": 30.7, "S": 19.9}}, "ground_state": {"method": "r²SCAN", "program": "our DFT code", "energy_above_hull_meV_per_atom": 92, "magnetic_order": "none"}, "run_times": {"this_property": ["Our DFT code, r²SCAN single point with Bader charges (4 atoms, 2,700 k-points): 29 s on 4 vCPUs (Intel Xeon)."]}}